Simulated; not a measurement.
{"title": "Diffusion of Pd through OsAl, by Al vacancies", "series": ["Guests in OsAl, on the Al site", "Pd in intermetallic compounds, on a host atom's site"], "method": "Plane-wave PAW DFT in our DFT code, in a neutral periodic cell of the ideal crystal, of fixed size, at 0 K, with no zero-point energy or spin–orbit coupling. The learned potentials PET-MAD-S 1.6 and PET-OMat-S 1.0 proposed starting structures, and give none of the values. r²SCAN relaxed them with quicker settings: a 2×2×2 k-mesh, a smearing of 0.2 eV, coarser grids, larger cores for a host's late metals, and plane waves that fade out around 390 eV. r²SCAN's energies are single points at those structures, on a 5×5×5 mesh (interpolated from a coarser one) with that cutoff at 570 eV and a search for lower electronic and magnetic states, and are extrapolated from a smearing of 0.1 eV to none. PBEsol, RPBE and optB86b-vdW gave single points on the coarse mesh, with spin only where r²SCAN has moments and with those structures stretched to each one's own lattice, and take r²SCAN's correction for the mesh.", "search": "As the barrier was high, each potential led a search of its own. In the one that is kept, the potential found 15 forms and tried 99 paths between them. Over both, r²SCAN made 46 relaxations, screened the saddles that could matter by single points, and made 23 climbing-image elastic bands, from bent starts. No saddle's vibrations were calculated. The search allows one vacancy, within 5.4 Å of the guest, and at most one host atom on a wrong site, so it leaves out clusters of vacancies. This is diffusion through the perfect lattice, while in a real film grain boundaries are often much faster.", "definitions": "The migration barrier is the highest saddle of the lowest path found on which the guest can travel without end, over the defect's lowest form. The pair has to travel as a whole, so the vacancy must also get round the guest, or leave it and come back. A binding energy is positive where the two attract. The activation energies are the highest saddle over the lone guest on its site, with and without the cost of making the vacancy, and hold at low temperature while few guests are paired. But where a vacancy costs less than the binding energy, most guests on these sites are paired in equilibrium, so the one with equilibrium vacancies counts from the pair, and equals the migration barrier. Clusters aren't allowed for. A guest that prefers another sort of site has to pay that difference too. A removed host atom goes to a reservoir at either of two limits. Each is where the host meets that pure element (hexagonal close-packed Os; face-centred cubic Al) or, if that comes first, where the other element's vacancies cost nothing. Each method has its own limits, which are named as in r²SCAN. These are outer bounds, which ignore antisites, the host's other compounds and any that the guest would form. A relaxation volume is by how much the defect would swell a free crystal, and directions are on the conventional cell's three axes.", "known_errors": "Against measurements, the main method's activation energies with equilibrium vacancies, taken at a pure element's chemical potential or midway between the two and not at these records' narrower limits, were 51% off on average (2.25 eV, and at worst 101% too high, for Mo in MoSi₂) for 10 cases in TiC, ZrC, NbC, NiAl, MoSi₂, TiSi₂, CoSi₂ and TiN, and 9 were too high. That misses our mark for the values. The other functionals erred alike. The cell's size and the search's limits explain a part. The rest, which wasn't tested, is probably that real samples are off stoichiometry, and diffuse by clusters of defects or along boundaries. So diffusion in a real film may be many decades faster. The barrier wasn't checked apart from the other terms. In tests, a final mesh 1.6 times as dense moved 9 barriers by 0.01 eV on average (0.4% of their size, and 0.03 eV at most), and 21 vacancies' formation energies by 0.03 eV on average (1.4% of their size, and 0.13 eV at most). Cells of twice the size moved 14 barriers by 0.09 eV on average (3.0% of their size, and 0.39 eV at most), and 12 vacancies' formation energies by 0.07 eV on average (2.3% of their size, and 0.29 eV at most). VASP in our DFT code's place moved 7 barriers by 0.01 eV on average (0.3% of their size, and 0.02 eV at most), and 4 vacancies' formation energies by 0.01 eV on average (0.3% of their size, and 0.02 eV at most). The search can miss a lower path or form. Of 53 routes that a test searched again, twice as hard and with other potentials, 4 ended with a saddle or a resting form over 0.1 eV lower, and 2 with one that much higher, by up to 23% of the barrier. Binding energies are less sure in proportion. The denser mesh moved 7 of them by 0.03 eV on average (9% of their size, and 0.06 eV at most), and the larger cells moved 10 by 0.04 eV (10%, and 0.14 eV at most).", "doubts": ["Some of these results are doubtful; see the notes after them."], "host": {"name": "OsAl", "structure": "CsCl type", "space_group": "Pm-3m (221)", "r²SCAN lattice constants, Å": [2.998, 2.998, 2.998], "r²SCAN bulk modulus, GPa": 253, "supercell": "108 sites, at least 12.72 Å from their images", "formation energy, eV per atom": {"r²SCAN": -0.44, "PBEsol": -0.35, "RPBE": -0.36, "optB86b-vdW": -0.37}, "r²SCAN mean Bader charges, e": {"Os": -2.29, "Al": 2.29}, "r²SCAN chemical potentials, in eV from the pure elements'": {"Os-rich": {"Os": 0.0, "Al": -0.89}, "Al-rich": {"Os": -0.89, "Al": 0.0}}}, "values": {"migration barrier, eV": {"r²SCAN": 4.15, "PBEsol": 4.14, "RPBE": 3.74, "optB86b-vdW": 3.87}, "vacancy's formation energy, eV": {"against pure Al": {"r²SCAN": 3.09, "PBEsol": 3.01, "RPBE": 2.78, "optB86b-vdW": 2.98}, "Os-rich": {"r²SCAN": 2.2, "PBEsol": 2.31, "RPBE": 2.06, "optB86b-vdW": 2.25}, "Al-rich": {"r²SCAN": 3.09, "PBEsol": 3.01, "RPBE": 2.78, "optB86b-vdW": 2.98}}, "activation energy with equilibrium vacancies, eV": {"Os-rich": {"r²SCAN": 5.91, "PBEsol": 5.97, "RPBE": 5.34, "optB86b-vdW": 5.64}, "Al-rich": {"r²SCAN": 6.79, "PBEsol": 6.68, "RPBE": 6.07, "optB86b-vdW": 6.38}}, "the lone vacancy": "It rebuilds itself, which gains 1.41 eV in r²SCAN with the quicker settings. Empty or shared site: Os. An atom of Os stands on a site of Al.", "binding energy of the lowest pair, eV": {"r²SCAN": 0.45, "PBEsol": 0.47, "RPBE": 0.46, "optB86b-vdW": 0.47}, "activation energy at a fixed concentration of vacancies, eV": {"r²SCAN": 3.7, "PBEsol": 3.67, "RPBE": 3.29, "optB86b-vdW": 3.4}, "the path's highest hop that moves the guest": {"note": "Only converged hops that the travel needs count here, and not any that merely lead to its start, so the printed path can have a higher one.", "in which": "the guest moves 2.33 Å", "its top over the lowest pair, eV": {"r²SCAN": 1.24, "PBEsol": 1.28, "RPBE": 1.07, "optB86b-vdW": 1.15}}, "directions": "That barrier is for travel in all three dimensions.", "agreement": "r²SCAN, PBEsol, RPBE and optB86b-vdW put the migration barrier from 3.74 to 4.15 eV, a spread of 10% of r²SCAN's value."}, "rates": {"about": "Each is log₁₀ of a rate in s⁻¹, as ν exp(−E/kT) with that functional's energy. ν is 3.8 THz, the frequency in a sine-shaped well of the limiting hop's r²SCAN height, length and mass. That leaves out the entropy and the number of equivalent hops, which can add two or more decades, and an error of 0.1 eV is 0.75 decades at 400 °C.", "one pair's passages over the highest saddle": {"100 °C": {"r²SCAN": -43.5, "PBEsol": -43.3, "RPBE": -38.0, "optB86b-vdW": -39.6}, "400 °C": {"r²SCAN": -18.5, "PBEsol": -18.4, "RPBE": -15.5, "optB86b-vdW": -16.4}, "800 °C": {"r²SCAN": -6.9, "PBEsol": -6.9, "RPBE": -5.0, "optB86b-vdW": -5.6}}}, "the lowest form, in r²SCAN": {"form": "The guest is on a site of Al, 0.28 Å from its centre. Empty or shared site: Os (2.3 Å from the guest). An atom of Os (2.6 Å from the guest) stands on a site of Al.", "guest's nearest atoms' distances, Å": {"Os": [2.59, 2.59, 2.61, 2.63, 2.66, 2.68, 2.69, 2.78], "Al": [2.82, 2.83, 3.19, 3.2, 3.21]}, "guest's Bader charge, e": -0.28, "guest's Bader volume, Å³": 15.0, "guest's moment, μB": 0.0, "relaxation volume, Å³": 0.0, "atoms around the guest (x y z from it, Å)": "Os 1.37 -1.36 1.73; Os -1.72 -1.36 -1.37; Os 1.36 1.77 -1.36; Os -0.01 -2.63 0.01; Os -1.64 -1.31 1.63; Os 1.34 1.65 1.64; Os -1.64 1.65 -1.34; Os -1.61 1.60 1.60; Al -0.13 0.18 -2.81; Al 2.82 0.18 0.13; Al -0.15 0.18 3.18; Al -3.19 0.18 0.14; Al -0.17 3.20 0.17"}, "the highest saddle, in r²SCAN": {"on a hop in which": "an atom of Os moves 2.72 Å", "that atom's nearest atoms' distances, Å": {"Os": [2.34, 2.37, 2.38], "Pd": [2.67]}, "guest's nearest atoms' distances, Å": {"Al": [2.58, 2.58, 2.66, 2.66, 2.66, 2.66], "Os": [2.67, 2.96, 2.96, 2.97, 2.97, 3.07, 3.09]}, "guest's Bader charge, e": -1.09, "guest's Bader volume, Å³": 18.6, "guest's moment, μB": 0.0, "relaxation volume, Å³": 6.4, "atoms around the guest (x y z from it, Å)": "Al -1.45 1.57 1.45; Al -1.45 -1.57 1.45; Al 1.51 1.55 1.54; Al 1.51 -1.55 1.54; Al -1.54 -1.54 -1.52; Al -1.54 1.54 -1.52; Os 1.91 0.00 -1.87; Os -2.96 0.00 -0.03; Os 0.04 0.00 2.96; Os 0.12 2.96 -0.13; Os 0.12 -2.96 -0.13; Os -0.15 0.00 -3.06; Os 3.09 0.00 0.19"}, "path": {"about": "Energies here are r²SCAN's with the quicker settings, over form A, which is the lowest with the final ones. These hops can be repeated without end, and each round advances the guest by 1.73 Å along [1 -1 1] on average.", "forms": {"A": {"energy, eV": 0.0, "form": "The guest is on a site of Al, 0.28 Å from its centre. Empty or shared site: Os (2.3 Å from the guest). An atom of Os (2.6 Å from the guest) stands on a site of Al."}, "B": {"energy, eV": 0.06, "form": "The guest is on a site of Os, 0.06 Å from its centre. Empty or shared site: Al (2.6 Å from the guest). An atom of Os (2.7 Å from the guest) stands on a site of Al."}, "C": {"energy, eV": 0.34, "form": "The guest is on a site of Os, 0.09 Å from its centre. Empty or shared site: Al (2.5 Å from the guest). An atom of Os (2.7 Å from the guest) stands on a site of Al."}, "D": {"energy, eV": 0.2, "form": "The guest is on a site of Al, 0.21 Å from its centre. Empty or shared site: Os (2.4 Å from the guest). An atom of Os (3.9 Å from the guest) stands on a site of Al."}, "E": {"energy, eV": 1.8, "form": "The guest is on a site of Al, 0.05 Å from its centre. Empty site: Al (4.2 Å from the guest)."}}, "hops": [{"from": "A", "to": "B", "in which": "the guest moves 2.3 Å", "top, eV": 1.52}, {"from": "B", "to": "C", "in which": "an atom of Al moves 3.06 Å", "top, eV": 2.9}, {"from": "C", "to": "D", "in which": "the guest moves 2.33 Å", "top, eV": 1.25}, {"from": "D", "to": "E", "in which": "an atom of Os moves 2.19 Å", "top, eV": 2.27}, {"from": "E", "to": "D", "in which": "an atom of Os moves 2.19 Å", "top, eV": 2.27}, {"from": "D", "to": "C", "in which": "the guest moves 2.33 Å", "top, eV": 1.25}, {"from": "C", "to": "B", "in which": "an atom of Al moves 3.06 Å", "top, eV": 2.9}, {"from": "B", "to": "B", "in which": "an atom of Os moves 2.72 Å", "top, eV": 4.18}, {"from": "B", "to": "A", "in which": "the guest moves 2.3 Å", "top, eV": 1.52}]}, "notes_on_the_results": {"doubts": ["With the quicker settings r²SCAN also found a structure 0.62 eV under the lowest pair, in which two or more host atoms are on wrong sites. It isn't counted.", "A host atom's hop limits the path, and atoms can take wrong sites well under its top. Cycles with two host atoms on wrong sites weren't tried, so the barrier is an upper bound."]}, "run_times": ["r²SCAN relaxation of the perfect supercell, in our DFT code (108 atoms): 31 s on 16 vCPUs (AMD EPYC).", "r²SCAN single points at the full cutoff, on the fine mesh with a search for lower electronic states, and on the coarse mesh, in our DFT code, 8 runs (107 to 108 atoms): 37 to 67 s each on one H100.", "single points in PBEsol, RPBE, optB86b-vdW, in our DFT code, 4 runs (107 to 108 atoms): 12 to 32 s each on one H100.", "relaxations of a reference crystal or molecule in each functional, in our DFT code, 8 runs (1 to 2 atoms): 6 to 20 s each on 8 vCPUs (AMD EPYC, Intel Xeon 6975P-C).", "a search for forms and paths with the learned potential PET-MAD-S 1.6, which only proposes structures (107 atoms): 973 s on 8 vCPUs (AMD EPYC).", "a stretch of the search for the lowest path, which is many r²SCAN relaxations and elastic bands, in our DFT code, 2 runs (107 atoms): 131 to 340 s each on one H100.", "a search for forms and paths with the learned potential PET-OMat-S 1.0, which only proposes structures (107 atoms): 625 s on 8 vCPUs (AMD EPYC).", "a search for single sites' forms with the learned potential PET-MAD-S 1.6, which only proposes structures, 2 runs (107 to 108 atoms): 50 to 162 s each on 4 vCPUs (AMD EPYC, Intel Xeon).", "r²SCAN relaxations of one site, in our DFT code, 2 runs (107 to 108 atoms): 68 to 82 s each on 8 vCPUs (AMD EPYC, Intel Xeon 6975P-C)."]}